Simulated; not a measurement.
{"formula": "CoPt5", "space_group": "C2/m", "property": "orbital make-up of the electronic states", "method": {"name": "r²SCAN, with Löwdin's projections of the states", "program": "our DFT code", "known_error": "In our tests on 61 crystals, our DFT code and VASP agreed within 0.05 eV on a centre and 1 point on a share nine times in ten, but another choice of orbitals often changes a share by 10 to 60% of itself, and typically moves a centre by 0.1 eV, or by 0.3 for an early metal's d and 0.7 for a metal's p."}, "notes": ["Our DFT code projects the states on free atoms' orbitals, made orthogonal by Löwdin's method, and our own script averages over energy, so counts and shares are approximate.", "A shell's centre is the mean energy of the middle 80% of its filled states, over all its element's atoms, and its marks are the means around their 10% and 90% points. Its count includes its share of the bonds, so a formally empty shell has one too.", "Energies are from the Fermi level, and states are counted down to −12 eV. A shell may have gaps between its marks, so its centre is a mean and needn't be a level. Weight in a distant band can pull a mark far out, and the centre too.", "Densities of states are of both spins, and are converged to about 5%, except beside narrow peaks and in dips. Those at the Fermi level are averaged over about 0.1 eV, so beside a steep edge they take in its tail.", "The rest of the states lies in shells that aren't named, such as most elements' outer s, or in no orbital, as between the atoms. Most metals' empty p shells aren't projected on, so their neighbours' counts and shares take in part of that weight.", "These states are calculated without spin–orbit coupling, which would split Pt 5d.", "The remaining notes are on the crystal's structure and ground state.", "r²SCAN puts the magnetic metals Cr, Fe and Co too low in energy beside many of their compounds, so one that has been made can seem unstable, most of all where that element is among its competing phases.", "r²SCAN can give a metal moments that are too large, or that the real one lacks, and can choose the wrong order."], "values": {"filled_shells": {"Co 3d": {"electrons_per_atom": 7.5, "centre_eV": -2.78, "lower_mark_eV": -5.1, "upper_mark_eV": -0.7}, "Pt 5d": {"electrons_per_atom": 9.0, "centre_eV": -3.51, "lower_mark_eV": -6.2, "upper_mark_eV": -0.8}}, "states_at_the_fermi_level_per_eV_per_atom": 0.83, "mean_states_per_eV_per_atom_in_ranges_from_the_fermi_level": {"−1.5 to 0 eV": 1.26, "−0.3 to 0 eV": 1.05, "0 to 0.3 eV": 0.76, "0 to 1.5 eV": 0.67}, "shares_at_the_fermi_level_percent": {"Pt 5d": 79, "Co 3d": 13, "the rest": 8}, "states_at_the_fermi_level_per_eV_per_atom_of_its_element": {"Co 3d": 0.64, "Pt 5d": 0.79}}, "structure": {"cell": {"a": 12.019, "b": 2.758, "c": 5.509, "beta": 103.44}, "sites": [["Co", "2a", 0, 0, 0], ["Pt", "2c", 0, 0, 0.5], ["Pt", "4i", 0.3357, 0, 0.1648], ["Pt", "4i", 0.3397, 0, 0.6752]], "relaxed_in": "r²SCAN", "starting_structure": "a calculated one from the Alexandria database"}, "ground_state": {"method": "r²SCAN", "program": "our DFT code", "energy_above_hull_meV_per_atom": 12, "magnetic_order": "ferromagnetic"}, "notes_on_the_results": {"notes": ["Within 1.5 eV of the Fermi level the density of states, per eV and atom and averaged over about 0.1 eV, is highest (1.53) at −1.25 eV. Within 1.5 eV of the Fermi level it is lowest (0.42) at the upper end of that range."]}, "run_times": {"this_property": ["Our DFT code, r²SCAN single point with density of states (6 atoms, 972 k-points, 12,615-point k-mesh for the density of states, spin-polarised): 7.2 min on 16 vCPUs (Intel Xeon)."]}}